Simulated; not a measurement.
{"molecule": "SnMe2(OMe)", "what": "The cross section and rate for the ionisation of methoxodimethyltin by electrons, with its polarisability, in the gas", "formula": "C3H9OSn", "ligands": {"Me": "methyl", "OMe": "methoxo"}, "about": "Each species is calculated as one molecule in vacuum, in its lowest form found. Molecules are chosen to fill series, and some have never been made.", "series": ["The ions of MMe2(OMe), in the gas", "The ions of Sn(OMe)X2, in the gas", "The ions of SnMe2X, in the gas", "The ions of SnMeₙ(OMe), in the gas", "The ions of SnMe₃₋ₙ(OMe)ₙ, in the gas", "The ions of SnMe2(OMe)ₙ, in the gas"], "method": {"structure": "The lowest form found of the neutral, a doublet, from starts that the learned potential OrbMol-v2 proposed. It was relaxed in ωB97X-D3(BJ), in PySCF.", "cross_section": "The binary-encounter-Bethe (BEB) model of Kim and Rudd (Phys. Rev. A 50, 3954), a formula with no fitted constant, on the binding and kinetic energies of Hartree–Fock orbitals from PySCF 2.15.1. Those are in def2-TZVP. The level with the largest share (94%) of the orbital that ωB97X-D3(BJ)'s ion lacks is moved to ωB97M-V's vertical ionisation energy, as is any that lies above that, and the others keep Hartree–Fock's energies, which are often too deep. The rates depend strongly on those levels, so they're rougher than the peak. It's the total over all the ions that a collision gives, but leaves out excitation followed by autoionisation. Orbitals of like energies are listed together. Atoms beyond Ne have that basis uncontracted, and SBKJC core potentials, after Huo and Kim (Chem. Phys. Lett. 319, 576). Ionisation from those cores is left out.", "on_G₀W₀'s_levels": "The same sum, on ωB97X-D3(BJ)'s orbitals in that basis, with their binding energies from PySCF's G₀W₀ (density-fitted, by analytic continuation), and with no level moved. Each estimates a band of the photoelectron spectrum, without spin–orbit coupling, though beyond about 20 eV a real band often breaks up into satellites. Levels that DFT puts deeper than 40 eV only keep DFT's energies, and are marked so. A level's make-up is Löwdin's, in the free atoms' orbitals. Each spin has levels of its own, which only roughly stand for the ion's multiplets.", "dipole_and_polarisability": "ωB97M-V without its VV10 term, in PySCF, with all electrons in x2c-TZVPPall and diffuse functions. The polarisability is the electronic part alone, from the dipole in small static fields."}, "checks_against_measurements": ["On 13 measured peak cross sections of main-group molecules (etchants, CO2 and halides of Si, Ga, Ge and Sn), BEB on Hartree–Fock's levels is off by a mean of 1.54 Å² (20.6%), and it misses the limits that were set beforehand (20% in values, 50% in their differences, and 85% of those with the right sign). Its mean signed error is -9.8%, and its largest is 3.71 Å². Its differences between related molecules are 38% off, and 10 of the 11 that are clearly not zero have the right sign. On those 13, BEB on G₀W₀'s levels is off by 22.7%, and misses the limits too. On 7 more (alcohols, oxides of nitrogen and C2H2), which are too few to judge, the two are off by 12.5% and 20.6%, or 16.1% and 19.5% with a rough value for SiMe4.", "The rates, and the cross sections away from the peak, aren't checked.", "On 240 measured photoelectron bands up to 20 eV, of 50 small closed-shell molecules with no metal (matched in order), G₀W₀ is off by a mean of 0.24 eV (1.6%) and at most 1.0 eV, which passes the limit of 3% that was set beforehand. On 58 measured first bands of closed shells, many with heavy atoms, G₀W₀ is off by a mean of 0.15 eV (1.3%) and at most 0.5 eV, which passes the limit of 3% that was set beforehand. Radicals' aren't checked.", "On 16 measured polarisabilities (of hydrides, halides, three metallocenes and OsO4), ωB97M-V is off by a mean of 0.31 Å³ (3.6%), which passes the limit of 6% that was set beforehand, as do its trends. It had no case like this one, so this counts as unchecked."], "vertical_ionisation_energy_eV": {"ωB97M-V": 7.5, "PBE0-D3(BJ)": 7.42, "r²SCAN-D4": 7.4, "B2GP-PLYP-D3(BJ)": 7.4, "CCSD(T)": 7.44}, "Hartree–Fock_orbitals_[binding_eV,kinetic_eV,electrons]": [[8.4, 20.8, 1, "moved to the ionisation energy"], [10.4, 27.7, 1], [11.1, 35.1, 1], [11.3, 47.4, 2], [11.6, 41.8, 1], [11.8, 46.2, 1], [13.7, 30.5, 1], [14.4, 34.2, 1], [15.0, 26.0, 5], [15.3, 25.4, 3], [15.8, 35.9, 2], [16.2, 32.6, 2], [17.2, 33.5, 1], [17.7, 30.9, 1], [24.1, 41.2, 2], [25.2, 32.1, 3], [25.7, 31.1, 1], [35.0, 68.7, 2], [305.7, 436.0, 6], [558.2, 794.5, 2]], "BEB_cross_section_Å²": {"8 eV": 0.0843, "10 eV": 0.43, "12 eV": 0.964, "15 eV": 2.17, "20 eV": 5.35, "30 eV": 9.86, "50 eV": 13.5, "70 eV": 14.2, "100 eV": 13.7, "200 eV": 10.8, "500 eV": 6.27, "1000 eV": 3.79}, "its_peak": {"eV": 72, "Å²": 14.2}, "BEB_rate_coefficient_for_Maxwellian_electrons_m³_per_s": {"kT = 2 eV": {"value": 5.9e-16, "with_the_methods'_highest_and_lowest_ionisation_energies": [5.9e-16, 6.2e-16]}, "kT = 3 eV": {"value": 3.6e-15, "with_the_methods'_highest_and_lowest_ionisation_energies": [3.6e-15, 3.8e-15]}, "kT = 5 eV": {"value": 2.1e-14, "with_the_methods'_highest_and_lowest_ionisation_energies": [2.1e-14, 2.1e-14]}, "kT = 10 eV": {"value": 1e-13, "with_the_methods'_highest_and_lowest_ionisation_energies": [1e-13, 1e-13]}}, "on_G₀W₀'s_levels": {"G₀W₀_levels_[binding_eV,kinetic_eV,electrons,make-up]": [[7.8, 24.6, 1, "44% Sn 5p"], [9.8, 49.3, 1, "60% O 2p, 20% C 2p"], [10.0, 44.6, 1, "49% O 2p, 28% C 2p"], [10.0, 51.0, 1, "63% O 2p"], [10.4, 35.0, 1, "46% C 2p, 25% O 2p"], [10.5, 46.2, 1, "52% O 2p, 22% C 2p"], [10.8, 30.7, 1, "59% C 2p"], [13.0, 35.1, 1, "43% C 2p, 21% O 2p"], [13.4, 37.6, 1, "41% C 2p, 25% O 2p"], [14.1, 26.6, 6, "58% C 2p, 36% H 1s"], [14.4, 26.9, 2, "55% C 2p, 32% H 1s"], [14.8, 31.2, 3, "50% C 2p, 24% H 1s"], [15.0, 30.7, 1, "50% C 2p, 26% H 1s"], [16.0, 31.1, 2, "33% C 2p, 31% O 2p"], [21.5, 42.9, 2, "37% C 2s, 33% H 1s"], [22.2, 32.9, 3, "52% C 2s, 38% H 1s"], [22.5, 31.4, 1, "51% C 2s, 36% H 1s"], [29.6, 68.7, 2, "64% O 2s"], [279.7, 435.6, 6, "99% C 1s", "DFT's"], [522.0, 793.9, 2, "100% O 1s", "DFT's"]], "BEB_cross_section_Å²": {"8 eV": 0.0299, "10 eV": 0.332, "12 eV": 1.14, "15 eV": 2.7, "20 eV": 6.39, "30 eV": 11.4, "50 eV": 15.2, "70 eV": 15.9, "100 eV": 15.2, "200 eV": 11.9, "500 eV": 6.88, "1000 eV": 4.14}, "its_peak": {"eV": 70, "Å²": 15.9}, "BEB_rate_coefficient_for_Maxwellian_electrons_m³_per_s": {"kT = 2 eV": 6.1e-16, "kT = 3 eV": 4.1e-15, "kT = 5 eV": 2.4e-14, "kT = 10 eV": 1.2e-13}, "agreement": "Its first level, at 7.78 eV, is 4% above ωB97M-V's vertical ionisation energy. Its peak is 12% above that on Hartree–Fock's levels, and its rate at kT = 3 eV is 14% above theirs."}, "in_ωB97M-V": {"dipole_moment_D": 1.7, "mean_polarisability_Å³": 13.4}, "atoms_in_ωB97X-D3(BJ)_Å": "Sn 0.000 0.000 0.000; C 0.800 -1.101 -1.656; H 1.253 -0.412 -2.383; H -0.028 -1.640 -2.142; H 1.559 -1.823 -1.320; C -1.190 -1.264 1.279; H -0.579 -2.096 1.658; H -1.595 -0.703 2.133; H -2.023 -1.669 0.683; C -2.338 1.819 -0.226; O -1.320 1.149 -0.933; H -3.088 2.190 -0.946; H -1.952 2.691 0.335; H -2.863 1.160 0.493", "run_times": ["ωB97X-D3(BJ) relaxations of a neutral species, with its vibrations, and its single points in four functionals and with spin–orbit coupling, and its ions at that structure, its Hartree–Fock orbitals and its dipole in small fields, in PySCF (14 atoms): 501 s on 8 vCPUs (AMD EPYC).", "ωB97X-D3(BJ) single points of a neutral and its cation, with the neutral's Hartree–Fock orbitals and G0W0 levels, in PySCF (14 atoms): 120 s on 4 vCPUs (Intel Xeon)."]}